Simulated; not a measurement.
{"formula": "BaMgTe2O7", "space_group": "Ama2", "property": "spin–orbit splittings at the band edges", "method": {"name": "r²SCAN with spin–orbit coupling", "program": "dft", "known_error": "In our tests on 11 semiconductors with no atom heavier than tellurium, r²SCAN's split-off energies were typically 5% under the measured ones (in Carrier and Wei, arXiv:cond-mat/0403409), while its gaps are usually too narrow, and its spin splittings have had only one test against measurement (Sakano et al., arXiv:1205.3005)."}, "notes": ["The bands, and so the gap, were made self-consistent with spin–orbit coupling, with no atom moved.", "Coordinates of k are in the reciprocal axes of the conventional cell.", "The remaining notes are on the crystal's structure and ground state.", "The gap in r²SCAN is typically 20 to 30% too narrow, by our tests."], "values": {"r²SCAN_gap_without_the_coupling_eV": 2.75, "r²SCAN_gap_with_the_coupling_eV": 2.75, "valence_top_at": "Γ", "conduction_bottom_at": "near k = (0.01, 0.04, 0.43)", "valence_spin_splitting_meV": 0, "valence_spin_splitting_coefficient_α_eV_Å": "under 0.05", "conduction_spin_splitting_meV": 1}, "structure": {"cell": {"a": 5.579, "b": 15.279, "c": 7.324}, "sites": [["Ba", "4b", 0.25, 0.2088, 0], ["Mg", "4b", 0.25, 0.1175, 0.4856], ["Te", "4b", 0.25, 0.4221, 0.7383], ["Te", "4b", 0.25, 0.4263, 0.2553], ["O", "4a", 0, 0, 0.125], ["O", "4b", 0.25, 0.364, 0.4975], ["O", "4b", 0.25, 0.4857, 0.9641], ["O", "8c", 0.0057, 0.1439, 0.6879], ["O", "8c", 0.0061, 0.3444, 0.8089]], "relaxed_in": "r²SCAN", "starting_structure": "a measured one from the Crystallography Open Database"}, "ground_state": {"method": "r²SCAN", "program": "dft", "energy_above_hull_meV_per_atom": 0, "magnetic_order": "none"}, "notes_on_the_results": {"notes": ["Without the coupling, neither edge is a threefold level that lies clear of the other bands, so no split-off energy is given.", "Spins at the valence edge: the band's two branches lie within 1 meV of each other. Near Γ they have no splitting that is linear in k, or one with a coefficient under 0.05 eV Å.", "Spins at the conduction edge: the band's two branches lie within 1 meV of each other. The edge lies 0.198 Å⁻¹ from the zone-boundary point k = (0, 0.5, 0.5), where time reversal makes them meet, and 9.9 meV lower than the band there. That is more than the splitting, so the edge has been moved by something else, and no linear coefficient describes it."]}, "run_times": {"this_property": ["r²SCAN+SOC single point with band energies (22 atoms, 36 k-points, with a search for the band edges over many further k-points): 87 s on 16 vCPUs (AMD EPYC)."]}}